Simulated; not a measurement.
{"formula": "MgAu2O4", "space_group": "I4_1/a", "property": "large polarons", "method": {"name": "r²SCAN, by Fröhlich's model and Feynman's solution of it, from the band masses, the Born charges and the vibrations at Γ", "program": "dft", "known_error": "In our tests on six simple semiconductors and halides, the electrons' coupling lay within 20% of the value that follows from measurements in five (listed by Devreese, arXiv:cond-mat/0004497) and was half of it in CuCl (whose measured phonon we took from memory), and holes, edges of d or f bands and compounds of Pb, Bi or Po weren't tested."}, "notes": ["The values leave out spin–orbit coupling.", "The remaining notes are on the crystal's structure and ground state.", "In our tests on compounds of Rh, Ir, Pd, Pt or Au with oxygen or a halogen, the gap in r²SCAN was typically 30 to 50% narrower than HSE06's, which may itself be too wide.", "With spin–orbit coupling a gap in r²SCAN is usually too narrow, so it needn't be nearer the real one than the gap without."], "structure": {"origin_choice": 2, "cell": {"a": 5.697, "c": 10.212}, "sites": [["Mg", "4a", 0, 0.25, 0.125], ["Au", "8d", 0, 0, 0.5], ["O", "16f", 0.1852, 0.0607, 0.3351]], "relaxed_in": "r²SCAN", "starting_structure": "a guess, made by putting other elements into another crystal's structure, and relaxing or resizing it with learned potentials"}, "values": {"electron_frohlich_coupling": null, "electron_polaron_binding_meV": null, "electron_polaron_mass_m_e": null, "hole_frohlich_coupling": null, "hole_polaron_binding_meV": null, "hole_polaron_mass_m_e": null, "mean_longitudinal_polar_phonon_meV": null}, "ground_state": {"method": "r²SCAN", "program": "dft", "energy_above_hull_meV_per_atom": 0, "magnetic_order": "none"}, "notes_on_the_results": {"notes": ["A vibration at Γ is imaginary, at 75i cm⁻¹, so the crystal would distort. That vibration's kinetic energy is 94% Mg. The model can't be solved with that vibration. ε∞, which doesn't depend on the vibrations, is 6.78."]}, "run_times": {"this_property": ["r²SCAN DFPT Γ-point phonons, permittivity and Born charges with their ground state (14 atoms, 5×5×5 k-mesh, further k-points of its own for the field's response): 33 s on 16 vCPUs (AMD EPYC).", "r²SCAN single point with band energies (14 atoms, 4×4×4 k-mesh, bands at 49 k-points): 21 s on 4 vCPUs (Intel Xeon).", "Together these used 10 vCPU-minutes."]}}